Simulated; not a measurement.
{"formula": "Mg2WMoN4", "space_group": "P-6m2", "property": "Bader charges", "method": {"name": "r²SCAN, with Bader's analysis of the density", "program": "our DFT code", "known_error": "In our tests on over 100 crystals, our DFT code's and VASP's mean charges of an element differed by 0.01 e in the median, and by about 0.3 e at most, in perchlorates, where our DFT code's match a calculation with all the electrons."}, "notes": ["Sites are numbered by element in the order of the structure's list, and are given only where an element's atoms differ by 0.05 e or more.", "A Bader charge is not an oxidation state: in a salt it's usually smaller, and in an alloy it also counts how the atoms share the space.", "Our own script averages the atoms' charges, and gives any maximum of the density on a bond between two like atoms of a non-metal or metalloid to those atoms.", "The values leave out spin–orbit coupling."], "structure": {"cell": {"a": 2.909, "c": 10.546}, "sites": [["Mg", "2g", 0, 0, 0.2505], ["W", "1c", "1/3", "2/3", 0], ["Mo", "1f", "2/3", "1/3", 0.5], ["N", "2h", "1/3", "2/3", 0.3777], ["N", "2i", "2/3", "1/3", 0.1231]], "relaxed_in": "r²SCAN", "starting_structure": "a calculated one from the Open Quantum Materials Database"}, "values": {"mean_charges_e": {"Mg": 1.73, "W": 1.86, "Mo": 1.71, "N": -1.75}, "charges_of_unlike_sites_e": {"N1": -1.72, "N2": -1.79}, "mean_basin_volumes_Å3": {"Mg": 4.4, "W": 10.8, "Mo": 10.6, "N": 11.8}}, "ground_state": {"method": "r²SCAN", "program": "our DFT code", "energy_above_hull_meV_per_atom": 0, "magnetic_order": "none"}, "notes_on_the_results": {"notes": ["The remaining notes are on the crystal's structure and ground state.", "At its size, the gap in r²SCAN is typically 20 to 40% too narrow, by our tests, and can be under half the real one."]}, "run_times": {"this_property": ["Our DFT code, r²SCAN single point with Bader charges (8 atoms, 676 k-points): 14 s on 4 vCPUs (AMD EPYC)."]}}